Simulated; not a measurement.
{"formula": "LaLuNi2Al4", "space_group": "Amm2", "property": "electric field gradients and quadrupole couplings", "method": {"name": "r²SCAN", "program": "our DFT code", "known_error": "In our tests on 74 crystals, 83 quadrupole couplings of various elements lay typically 10% from the measured ones, and within 25% four times in five, though small ones can be far off."}, "notes": ["The gradients are for atoms at rest. Vzz is the tensor's principal value of largest size. A coupling is the size of eQVzz/h, for the isotope's tabulated quadrupole moment Q (Stone, IAEA, INDC(NDS)-0833, 2021). A site's number counts its element's sites in the structure's order.", "Spin–orbit coupling is left out, which can move the gradients at and beside Lu. In our tests it moved some heavy elements' by next to nothing, and Bi's in Bi₂Se₃ by over half."], "caution": "Some of these results are doubtful; see the notes after them.", "values": {"sites": {"La": {"Vzz_1e21_V_per_m2": 11.2, "asymmetry": 0.85, "isotope": "139La", "quadrupole_coupling_size_MHz": 55.7, "highest_NQR_line_MHz": 11.0}, "Lu": {"Vzz_1e21_V_per_m2": -20.3, "asymmetry": 0.67, "isotope": "175Lu", "quadrupole_coupling_size_MHz": 1710, "highest_NQR_line_MHz": 349}, "Ni1": {"Vzz_1e21_V_per_m2": -2.35, "asymmetry": 0.73, "isotope": "61Ni", "quadrupole_coupling_size_MHz": 9.2, "highest_NQR_line_MHz": 4.99}, "Ni2": {"Vzz_1e21_V_per_m2": 2.28, "asymmetry": 0.49, "isotope": "61Ni", "quadrupole_coupling_size_MHz": 8.95, "highest_NQR_line_MHz": 4.65}, "Al1": {"Vzz_1e21_V_per_m2": 1.68, "asymmetry": 0.23, "Vzz_axis": "at 68° to its shortest bond (to Ni)", "isotope": "27Al", "quadrupole_coupling_size_MHz": 5.94, "highest_NQR_line_MHz": 1.76}, "Al2": {"Vzz_1e21_V_per_m2": 2.7, "asymmetry": 0.09, "Vzz_axis": "along c", "isotope": "27Al", "quadrupole_coupling_size_MHz": 9.58, "highest_NQR_line_MHz": 2.87}}}, "structure": {"cell": {"a": 6.943, "b": 4.04, "c": 10.483}, "sites": [["La", "2a", 0, 0, 0], ["Lu", "2b", 0.5, 0, 0.1115], ["Ni", "2a", 0, 0, 0.276], ["Ni", "2b", 0.5, 0, 0.8408], ["Al", "4c", 0.2008, 0, 0.7203], ["Al", "4c", 0.3122, 0, 0.3872]], "relaxed_in": "r²SCAN", "starting_structure": "a calculated one from the Open Quantum Materials Database"}, "ground_state": {"method": "r²SCAN", "program": "our DFT code", "energy_above_hull_meV_per_atom": 45, "magnetic_order": "none"}, "notes_on_the_results": {"notes": ["By Löwdin's projections, Al1's p orbital along the axis of Vzz holds 0.75 electrons, and the two across it 0.81 each on average; Al2's p orbital along the axis of Vzz holds 0.75 electrons, and the two across it 0.82 each on average. These counts move charge from anions to cations, so they compare only between sites with like neighbours, and to about 0.03 electron. In our tests an imbalance of under 0.2 electron followed the gradient poorly.", "The gradient at Ni1 and Ni2 is less sure than the known error says. In our repeats of gradients over 0.3 × 10²¹ V/m² that passed our other checks, our DFT code's and VASP's sizes differed by over a quarter at 17 of 48 sites of Ni and 12 of 44 of Ir, against 4% of all others.", "At La, Lu, Ni1 and Ni2, a coarser mesh of k-points may change the gradient by up to a quarter, or by 0.04 × 10²¹ V/m² where it is small.", "Where the asymmetry is near 1, Vzz's sign and axis say little."]}, "run_times": {"this_property": ["Our DFT code, r²SCAN single point with electric field gradients, 2 runs (8 atoms): 53 s (2,700 k-points) and 82 s (1,344 k-points) on 16 vCPUs (Intel Xeon).", "Our DFT code, r²SCAN single point (8 atoms, 576 k-points): 59 s on 4 vCPUs (Intel Xeon).", "Together these used 40 vCPU-minutes."]}}